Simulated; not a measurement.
{"formula": "KCa(CO3)F", "space_group": "P-6m2", "property": "Raman spectrum", "method": {"name": "harmonic modes at Γ, from force constants, Born charges and Raman tensors by perturbation theory in r²SCAN, with Placzek's formula for a powder's areas at 532 nm and 300 K, off resonance", "program": "The DFT code, with our own scripts for the modes, their symmetries and their areas", "known_error": "In our tests on 40 insulators, half of 110 measured Raman lines were met within 1.4%, and nine in ten within 7%; the line of largest area was the one that is measured strongest in 8 of 10 crystals (whose spectra we took from memory), and no efficiency was set against a measured one."}, "notes": ["Strongest means of largest area. Widths aren't calculated, and a narrow line may stand taller.", "Only a few kinds of bond are examined in naming a mode's motion, so it may also stretch others.", "Stability away from Γ wasn't calculated.", "The remaining notes are on the crystal's structure and ground state.", "The gap in r²SCAN is typically 20 to 30% too narrow, by our tests."], "values": {"lines_allowed_by_symmetry": 7, "strongest_line_cm-1": 149, "strongest_line_percent_of_area": 62, "strongest_line_efficiency_1e-9_per_cm_per_sr": 66, "total_efficiency_1e-9_per_cm_per_sr": 110, "lines": [{"frequency_cm-1": 122, "symmetry": "E′", "area_percent_of_strongest": 1, "kinetic_energy_and_motion": "F 54%, K 45%"}, {"frequency_cm-1": 149, "symmetry": "E″", "area_percent_of_strongest": 100, "kinetic_energy_and_motion": "O 100%; turns CO₃ groups"}, {"frequency_cm-1": 157, "symmetry": "E′", "area_percent_of_strongest": 1, "kinetic_energy_and_motion": "F 33%, K 31%, O 21%"}, {"frequency_cm-1": 199, "symmetry": "E′", "area_percent_of_strongest": 13, "kinetic_energy_and_motion": "Ca 63%, O 30%"}, {"frequency_cm-1": 709, "symmetry": "E′", "area_percent_of_strongest": 11, "kinetic_energy_and_motion": "O 92%; bends CO₃ groups"}, {"frequency_cm-1": 1095, "symmetry": "A1′", "area_percent_of_strongest": 34, "kinetic_energy_and_motion": "O 100%; stretches C–O symmetrically"}, {"frequency_cm-1": 1474, "symmetry": "E′", "area_percent_of_strongest": "<1", "kinetic_energy_and_motion": "C 73%, O 27%; stretches C–O antisymmetrically"}], "optical_modes_by_where_symmetry_allows_them": {"Raman": "A1′ + E″", "infrared": "4A2″", "Raman and infrared": "5E′", "neither Raman nor infrared": "A2′"}, "mean_electronic_permittivity": 2.33}, "structure": {"cell": {"a": 5.079, "c": 4.457}, "sites": [["K", "1a", 0, 0, 0], ["Ca", "1d", "1/3", "2/3", 0.5], ["C", "1f", "2/3", "1/3", 0.5], ["O", "3k", 0.8127, 0.1873, 0.5], ["F", "1c", "1/3", "2/3", 0]], "relaxed_in": "r²SCAN", "starting_structure": "a measured one from the Crystallography Open Database"}, "ground_state": {"method": "r²SCAN", "program": "dft", "energy_above_hull_meV_per_atom": 0, "magnetic_order": "none"}, "notes_on_the_results": {"notes": ["Polar modes are given at their transverse frequencies, with only the Raman area that is scattered within about 15 cm⁻¹ of those. Their longitudinal and oblique waves scatter at other frequencies, up to 1557 cm⁻¹, and are left out of the lines, the total and the shares."]}, "run_times": {"this_property": ["r²SCAN DFPT Γ-point phonons, permittivity and Born charges with their ground state (7 atoms, 5×5×5 k-mesh, further k-points of its own for the field's response): 18 s on 4 vCPUs (AMD EPYC).", "r²SCAN DFPT Raman tensors and χ⁽²⁾ with their ground state (7 atoms, 36 k-points, 5×5×5 k-mesh for the density and further k-points of its own for the field's response): 15 s on 16 vCPUs (AMD EPYC).", "Together these used 5.2 vCPU-minutes."]}}